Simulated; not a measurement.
{"material": "amorphous W₇₄Ni₂₆", "nominal_atomic_percent": {"Ni": 26.0, "W": 74.0}, "how_its_cells_were_made": "The learned potential PET-MAD-S 1.6 cooled 6 melts of about 100 atoms (starting temperature 2700 to 3100 K) at 22 to 65 K/ps, with its pressure corrected to DFT's, to 45% of their starting temperature, and then to 300 K in a few ps. VASP, in r²SCAN at one k-point, without spin, then relaxed each glass's atoms and volume at 0 K. So fast a quench leaves more disorder than a real glass has, and the composition may really crystallise or unmix.", "cells": 6, "density": {"method": "The volume that VASP's r²SCAN gave after the learned potential's quench.", "known_error": "Against 31 measured amorphous metals it was 3% high on average, and its root-mean-square error in a change was 9%.", "g_per_cm3": 17.0}, "resistivity": {"method": "Calculated by the Kubo–Greenwood formula, in r²SCAN without spin, by our plane-wave PAW DFT code, at 500 eV on a shifted 3×3×3 mesh. The formula's delta function is broadened to a half-width of 0.1 eV at 1/e of its height. The cells' conductivities are averaged over the axes and then over the cells. The structure is VASP's relaxed one, with no thermal motion, so the temperature enters only by the Fermi function. Spin–orbit coupling, localisation beyond the cell, and a real sample's impurities, voids and surfaces are left out.", "known_error": "It narrowly missed our bar on 93 measured amorphous metals with under 40% of Mn, Fe and Co. It was about 10% low on average, and the root-mean-square error of the logarithm was 26% (32% among films), against 53% for one constant. By a split made afterwards, the 71 that are based on transition metals give 21% against 28%, with 83% of clearly different pairs in the right order, where our bar is 85%. All ten that measure over 300 µΩ cm came out at 0.4 to 0.7 of that. Only one of the 93 held nitrogen, and none was a boride or phosphide of an early transition metal.", "numerical_tests": "In tests on other cells, a 4×4×4 mesh moved seven resistivities by −2 to +7%. In PBEsol, 200 atoms moved three glasses' by about 1%, and raised a better conductor's by 19%. Our own sum on VASP's matrix elements agreed within 3% in three cells, in r²SCAN and PBEsol.", "cautions": ["Some of these results are doubtful; see the notes after them."], "at_300_k_microohm_cm": 139.0, "its_standard_error_over_the_cells": 2.0, "by_cell_microohm_cm": {"1": 144.0, "2": 141.0, "3": 136.0, "4": 141.0, "5": 132.0, "6": 141.0}, "at_other_broadenings_microohm_cm": {"0.05 eV": 140.0, "0.2 eV": 137.0, "0.4 eV": 133.0}, "notes_on_the_results": {"cautions": ["In cell 1, the program found no broadening at which the conductivity is level at 300 K.", "Among the checked alloys that were calculated at 100 to 200 µΩ cm, one constant did as well as this method (22%), so a small difference from another such alloy may not be real."]}}, "thermal_conductivity": {"method": "The electrons' part is from the same Kubo–Greenwood sums, in r²SCAN without spin, by our plane-wave PAW DFT code. The vibrations' part is by the harmonic theory of Allen and Feldman, in r²SCAN without spin, by our plane-wave PAW DFT code. That relaxed the atoms of cells 1 and 2 again, and found the force constants by perturbation theory, at 500 eV and Γ with the levels smeared by 0.2 eV. They were interpolated to 4×4×4 wavevectors, and the theory's delta function was given a standard deviation of 0.48 meV. The structure is frozen at every temperature. Anharmonicity and the long free paths of sound waves are left out.", "known_error": "It failed our check on 17 totals from laboratories, with a root-mean-square error of the logarithm of 44%, against 42% for a guess from one resistivity for all. Without one paper's three Fe–Sn films, whose values are indirect, those are 27 and 39%. By a split made afterwards, the seven non-magnetic ones, all bulk glasses of Zr or Pd, give 9 and 15%, but are too few to judge by. The electrons' part has the resistivity's error. In five non-magnetic glasses the vibrations' part was 0.4 to 0.8 of what the measured total leaves after the Wiedemann–Franz law. Only room temperature was compared.", "cautions": ["Some of these results are doubtful; see the notes after them."], "total_at_300_k_w_per_m_k": 5.83, "electrons_part_at_300_k_w_per_m_k": 5.25, "their_lorenz_number_v2_per_k2": 2.43e-08, "vibrations_part_at_300_k_w_per_m_k": 0.59, "total_by_temperature_w_per_m_k": {"100 K": 2.24, "150 K": 3.17, "200 K": 4.06, "250 K": 4.95, "300 K": 5.83, "400 K": 7.61, "500 K": 9.41, "600 K": 11.2}, "notes_on_the_results": {"cautions": ["In cell 2, some interpolated modes away from Γ are imaginary, and are left out."]}}, "thermopower": {"method": "The same Kubo–Greenwood sums, in r²SCAN without spin, by our plane-wave PAW DFT code.", "known_error": "It isn't converged in the mesh or the broadening, and halving or doubling that flipped its sign in about a third of 270 alloys. In three papers' nine glasses, eight of them based on Ca or Ga, its sign was right, and its root-mean-square error was 4 µV/K, against 6 for guessing zero. It didn't follow their changes with composition.", "at_300_k_microvolt_per_k": -0.6, "its_standard_error_over_the_cells": 0.5, "at_other_broadenings_microvolt_per_k": {"0.05 eV": -1.1, "0.2 eV": 1.5}}, "density_of_states": {"method": "Our sums over the same levels, in r²SCAN without spin, by our plane-wave PAW DFT code, each broadened by exp(−x²/s²) with s = 0.15 eV, and counting both spins.", "known_error": "It wasn't checked against measurements. A measured Sommerfeld coefficient is larger than the bare one, by the electrons' coupling to vibrations and spins.", "at_the_fermi_level_per_ev_and_atom": 0.75, "bare_sommerfeld_coefficient_mj_per_k2_and_mole_of_atoms": 1.8, "by_depth_below_the_fermi_level_per_ev_and_atom": {"0.5 eV": 0.95, "1 eV": 1.12, "1.5 eV": 1.26, "2 eV": 1.35, "2.5 eV": 1.51, "3 eV": 1.64, "3.5 eV": 1.45, "4 eV": 0.96, "4.5 eV": 0.68, "5 eV": 0.78, "5.5 eV": 0.87, "6 eV": 0.4, "6.5 eV": 0.24, "7 eV": 0.11, "7.5 eV": 0.12, "8 eV": 0.08}}, "thermodynamics": {"method": "Our harmonic sums over the modes of cells 1 and 2, in r²SCAN without spin, by our plane-wave PAW DFT code, at constant volume and with no part for electrons or spins.", "known_error": "They weren't checked against measurements. They leave out anharmonicity, expansion, the glass transition and the configurational entropy.", "heat_capacity_j_per_g_k": {"100 K": 0.111, "150 K": 0.136, "200 K": 0.147, "250 K": 0.153, "300 K": 0.157, "400 K": 0.16, "500 K": 0.162, "600 K": 0.163}, "vibrational_entropy_at_300_k_j_per_k_and_mole_of_atoms": 35.9, "zero_point_energy_mev_per_atom": 28.4}, "notes_on_the_results": {"remarks": ["2 of the 6 melts showed Bragg peaks at first, and ended amorphous only when cooled again, faster."]}, "run_times": ["r²SCAN ground state and Kubo–Greenwood sums in our DFT code, 6 runs (100 atoms): 253 to 300 s each on 16 vCPUs (AMD EPYC).", "r²SCAN relaxation, perturbation theory and Allen–Feldman sums in our DFT code, 2 runs (100 atoms): 879 to 916 s each on 16 vCPUs (AMD EPYC)."]}